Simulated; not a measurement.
{"material": "amorphous Al₁O₁.₂₉N₀.₁₄ on monolayer MoSe₂", "family": "amorphous insulators on monolayer channels", "design": {"channel": "MoSe2", "host": "Al", "guest": null, "share": 0.4, "nitrogen": 0.1}, "what": "one periodic stack of amorphous Al₁O₁.₂₉N₀.₁₄ and monolayer MoSe₂, with two interfaces", "formula": "Al61Mo12H8N9O82Se24", "method": "A stack is periodic, with one perfect trigonal prismatic sheet of 12 formula units between the two faces of a film of the insulator. The film was melted and quenched alone by the learned potential PET-MAD, with every mass set to 25 u, and four hydrogens on each face, which extra anions balance (two H₂O in an oxide). Restraints kept it within 21 Å, the anions apart, and each hydrogen on an anion near its face. That potential, with D3's dispersion, laid the sheet on the film and set the stack's height. Then r²SCAN+rVV10 relaxed its atoms for up to about eight steps at Γ, and r²SCAN at one other k-point lined up the sheet and the film's middle by the potentials at their atoms. The insulator's edges are medians over 6 cells of the glass alone, which PET-MAD quenched and r²SCAN relaxed. They are from PBE0 with 1/ε∞ of exact exchange, in one snapshot of PET-MAD's zero-point and 300 K vibrations. The sheet is cut from the 2H crystal, as r²SCAN+rVV10 relaxes that. Its edges are the free sheet's in HSE06, each moved as spin–orbit coupling moves r²SCAN's. The code is our DFT code, but for the crystal, the spin–orbit shifts and the glass's ε∞, which are VASP's.", "check_against_measurements": {"summary": "This method failed its check, against 20 barriers for holes by photoemission on MoS₂ and WS₂ of one or more layers. A change of insulator was 1.31 eV off (root mean square), where 0.5 was allowed and predicting no change gives 1.28. The values were 1.0 eV off, and the worst, one each of TiO₂ and ZnO, 2.5 eV. Three changes of channel on silica were 0.95 eV off, against 0.57. Six conduction edges by internal photoemission were from 0.4 eV too low to 1.4 eV too high. These figures are from before hydrogen was tethered to the anions in the melt. The channel's gap, which the barrier for electrons subtracts, is unchecked, as are the density, the permittivity and the bonds.", "properties": {}}, "caveats": ["The barriers rest on the dipoles of the film's faces, which the potential and the assumed amount of hydrogen set, and the standard errors leave that out. The potential feels no long-range field, and nothing keeps a film unpolarised. So a stack's barriers are for the film's middle, between faces whose own can differ by 2 eV. An insulator that is grown on a sheet may meet it quite differently, and its screening of the sheet's gap isn't included.", "A stack has a gap if r²SCAN gives it over 0.3 eV at its one k-point. The others are averaged in, and the mean is unsound if they are the majority.", "By our own rule, a cell is partly crystallised if its cations' strongest Bragg peak is over half a perfect crystal's. Glassy ones have 0.15 to 0.4 of it, and some lie between.", "The hybrid's gaps of these glasses can miss those of real films by about 2 eV either way. Silica's is 9.9 eV against a measured 8.9 (Afanas'ev and Stesmans, 2000).", "The quick quench leaves defects in some films, such as molecules of water, or silicon with under four anions."], "this_stack": {"electron_barrier_ev": 1.59, "hole_barrier_ev": 3.091, "r2scan_gap_at_one_k_point_ev": 1.778}, "mean_of_all_stacks": {"electron_barrier_ev": 1.577, "hole_barrier_ev": 3.103, "percent_with_a_gap": 100.0}, "partly_crystallised": false, "strongest_bragg_peak_of_the_cations": 0.218, "closest_pair_across_without_hydrogen": {"atoms": "Se–Al", "angstrom": 2.64}, "hydrogens_on_no_anion": 0, "oxygens_with_two_or_more_hydrogens": 0, "quench_ps": 13.8, "structure_from_learned_potential": {"lattice_angstrom": [[11.46, 0.0, 0.0], [-5.73, 9.924, 0.0], [0.0, 0.0, 25.537]], "sites_fractional": [["Mo", 0.1523, 0.6485, 0.0743], ["Se", 0.8194, 0.3167, 0.0087], ["Se", 0.8192, 0.3169, 0.1368], ["Mo", 0.3189, 0.982, 0.0747], ["Se", 0.9863, 0.6507, 0.0099], ["Se", 0.9858, 0.647, 0.1398], ["Mo", 0.1525, 0.1485, 0.0755], ["Se", 0.8198, 0.8145, 0.0109], ["Se", 0.8182, 0.8164, 0.1406], ["Mo", 0.3187, 0.4825, 0.0749], ["Se", 0.986, 0.1468, 0.0099], ["Se", 0.9859, 0.1503, 0.1393], ["Mo", 0.4856, 0.8161, 0.0745], ["Se", 0.1541, 0.4828, 0.0089], ["Se", 0.1508, 0.4812, 0.1392], ["Mo", 0.4862, 0.3157, 0.0748], ["Se", 0.1483, 0.9787, 0.012], ["Se", 0.1536, 0.9826, 0.1407], ["Mo", 0.6526, 0.6493, 0.0752], ["Se", 0.3197, 0.3162, 0.0109], ["Se", 0.3194, 0.3159, 0.1399], ["Mo", 0.8194, 0.9818, 0.0747], ["Se", 0.4859, 0.6491, 0.0104], ["Se", 0.4852, 0.65, 0.1397], ["Mo", 0.6519, 0.1491, 0.0733], ["Se", 0.319, 0.8159, 0.0095], ["Se", 0.3188, 0.8156, 0.1394], ["Mo", 0.8195, 0.4842, 0.0739], ["Se", 0.4842, 0.1489, 0.0093], ["Se", 0.4863, 0.1486, 0.1391], ["Mo", 0.9845, 0.814, 0.0764], ["Se", 0.6512, 0.483, 0.0095], ["Se", 0.653, 0.4824, 0.1395], ["Mo", 0.987, 0.3162, 0.0734], ["Se", 0.653, 0.9814, 0.0091], ["Se", 0.6528, 0.9843, 0.1384], ["Al", 0.2214, 0.175, 0.3459], ["Al", 0.7589, 0.5652, 0.4697], ["O", 0.2427, 0.971, 0.6361], ["Al", 0.5612, 0.2242, 0.3342], ["O", 0.6104, 0.8544, 0.7251], ["O", 0.6013, 0.7241, 0.4265], ["Al", 0.1276, 0.1158, 0.9122], ["N", 0.4169, 0.9153, 0.6762], ["O", 0.6788, 0.3022, 0.3814], ["O", 0.08, 0.7766, 0.3869], ["Al", 0.5133, 0.5452, 0.4167], ["O", 0.2466, 0.4503, 0.8168], ["O", 0.0986, 0.5683, 0.4252], ["Al", 0.472, 0.7095, 0.4711], ["Al", 0.1445, 0.9269, 0.5036], ["Al", 0.4763, 0.0687, 0.5197], ["O", 0.0858, 0.1801, 0.5072], ["Al", 0.7883, 0.943, 0.8713], ["Al", 0.9362, 0.0291, 0.7727], ["Al", 0.3593, 0.1137, 0.8607], ["Al", 0.3686, 0.0561, 0.6892], ["Al", 0.0797, 0.9464, 0.6261], ["Al", 0.2355, 0.5564, 0.583], ["Al", 0.4636, 0.9219, 0.4238], ["Al", 0.1195, 0.4473, 0.3875], ["O", 0.567, 0.0273, 0.4746], ["Al", 0.823, 0.2217, 0.6099], ["O", 0.2521, 0.4109, 0.5542], ["O", 0.8382, 0.7397, 0.4783], ["N", 0.8239, 0.04, 0.4391], ["N", 0.1841, 0.2996, 0.7248], ["O", 0.91, 0.0612, 0.7059], ["Al", 0.4324, 0.8009, 0.7224], ["Al", 0.2966, 0.4684, 0.6944], ["O", 0.0505, 0.947, 0.4529], ["Al", 0.7411, 0.9769, 0.6845], ["Al", 0.9068, 0.1673, 0.3836], ["O", 0.3966, 0.2041, 0.3507], ["O", 0.4507, 0.9985, 0.8634], ["O", 0.2751, 0.3054, 0.3008], ["Al", 0.0099, 0.128, 0.568], ["O", 0.209, 0.484, 0.6436], ["O", 0.5929, 0.1058, 0.3024], ["O", 0.233, 0.5022, 0.3393], ["Al", 0.2433, 0.3535, 0.4886], ["Al", 0.5905, 0.3856, 0.8117], ["O", 0.7594, 0.1617, 0.5446], ["O", 0.8555, 0.9828, 0.5439], ["Al", 0.5641, 0.6306, 0.8752], ["O", 0.3169, 0.8912, 0.3058], ["O", 0.518, 0.4375, 0.5621], ["O", 0.9419, 0.6239, 0.7128], ["O", 0.0884, 0.5161, 0.5408], ["O", 0.1268, 0.9972, 0.3281], ["O", 0.3875, 0.5316, 0.4636], ["O", 0.7667, 0.4565, 0.7949], ["O", 0.7432, 0.089, 0.8665], ["Al", 0.7916, 0.6215, 0.8126], ["Al", 0.2887, 0.3727, 0.8692], ["Al", 0.3399, 0.6306, 0.8048], ["Al", 0.3065, 0.2484, 0.7595], ["O", 0.313, 0.9253, 0.41], ["O", 0.2902, 0.1023, 0.734], ["O", 0.3554, 0.7615, 0.457], ["O", 0.1078, 0.7534, 0.4968], ["O", 0.3147, 0.2475, 0.8294], ["O", 0.573, 0.2471, 0.5193], ["O", 0.7788, 0.9248, 0.8029], ["O", 0.5846, 0.9085, 0.262], ["O", 0.1043, 0.1115, 0.6217], ["Al", 0.8594, 0.5092, 0.6518], ["Al", 0.606, 0.1169, 0.8354], ["N", 0.9734, 0.967, 0.8848], ["O", 0.6811, 0.79, 0.8995], ["O", 0.7619, 0.4956, 0.5297], ["O", 0.8515, 0.8426, 0.3749], ["Al", 0.6924, 0.5421, 0.582], ["O", 0.8446, 0.1847, 0.2435], ["N", 0.2585, 0.6815, 0.8662], ["O", 0.5964, 0.834, 0.5162], ["O", 0.1495, 0.2723, 0.9072], ["O", 0.9377, 0.3358, 0.377], ["Al", 0.0933, 0.3399, 0.7821], ["O", 0.2741, 0.1093, 0.9172], ["Al", 0.4422, 0.3688, 0.3166], ["N", 0.0649, 0.1514, 0.3833], ["Al", 0.911, 0.7664, 0.7221], ["N", 0.7485, 0.6883, 0.7552], ["O", 0.8133, 0.3749, 0.7001], ["O", 0.6434, 0.144, 0.7699], ["Al", 0.0588, 0.1923, 0.6718], ["Al", 0.5415, 0.3868, 0.6851], ["O", 0.5145, 0.5099, 0.3528], ["Al", 0.7204, 0.0191, 0.5006], ["O", 0.5668, 0.3432, 0.2831], ["Al", 0.5995, 0.7652, 0.5773], ["N", 0.5606, 0.9054, 0.3719], ["O", 0.8517, 0.5731, 0.4149], ["Al", 0.3174, 0.8786, 0.6141], ["Al", 0.1907, 0.748, 0.4356], ["Al", 0.6559, 0.7694, 0.7731], ["O", 0.22, 0.9414, 0.8352], ["O", 0.0339, 0.8971, 0.5586], ["O", 0.418, 0.5054, 0.9019], ["O", 0.6378, 0.5361, 0.8494], ["O", 0.493, 0.3714, 0.7528], ["Al", 0.2147, 0.9079, 0.3507], ["O", 0.3367, 0.2759, 0.4762], ["Al", 0.494, 0.3433, 0.5016], ["O", 0.3092, 0.0185, 0.5182], ["O", 0.2292, 0.7182, 0.5898], ["Al", 0.3129, 0.8543, 0.8381], ["O", 0.6903, 0.4933, 0.6474], ["O", 0.8341, 0.0428, 0.3291], ["Al", 0.5651, 0.9852, 0.6313], ["O", 0.9747, 0.2225, 0.6158], ["O", 0.8185, 0.3685, 0.5985], ["Al", 0.0388, 0.4512, 0.4792], ["O", 0.5403, 0.2352, 0.8462], ["O", 0.9471, 0.6325, 0.6023], ["O", 0.4209, 0.4333, 0.6598], ["Al", 0.9375, 0.7751, 0.4163], ["Al", 0.8347, 0.4068, 0.4052], ["O", 0.4328, 0.6352, 0.5848], ["Al", 0.9689, 0.9925, 0.3439], ["O", 0.6469, 0.886, 0.6256], ["O", 0.1209, 0.3727, 0.4503], ["O", 0.4713, 0.9812, 0.5777], ["Al", 0.7045, 0.8835, 0.3942], ["Al", 0.0445, 0.8849, 0.8319], ["Al", 0.7541, 0.3282, 0.5318], ["Al", 0.6733, 0.2127, 0.7083], ["Al", 0.3963, 0.4633, 0.593], ["O", 0.719, 0.7079, 0.5731], ["O", 0.008, 0.9232, 0.7688], ["O", 0.5899, 0.4739, 0.4557], ["O", 0.9491, 0.714, 0.8396], ["Al", 0.7254, 0.0709, 0.2843], ["O", 0.3591, 0.7991, 0.7821], ["Al", 0.0698, 0.6587, 0.5578], ["O", 0.9938, 0.1777, 0.8066], ["O", 0.3617, 0.6195, 0.7305], ["O", 0.5268, 0.2182, 0.6794], ["O", 0.9437, 0.8503, 0.6636], ["N", 0.7127, 0.1157, 0.6621], ["Al", 0.4783, 0.9227, 0.3138], ["Al", 0.863, 0.8321, 0.5371], ["O", 0.0219, 0.4407, 0.7742], ["Al", 0.9032, 0.4796, 0.7541], ["Al", 0.0095, 0.0784, 0.4515], ["O", 0.515, 0.6849, 0.8164], ["O", 0.8618, 0.3735, 0.4736], ["H", 0.2483, 0.4374, 0.3196], ["H", 0.8266, 0.2359, 0.2182], ["H", 0.6491, 0.415, 0.2688], ["H", 0.5867, 0.8272, 0.2551], ["H", 0.1574, 0.6154, 0.8662], ["H", 0.9419, 0.8886, 0.911], ["H", 0.2903, 0.6712, 0.9022], ["H", 0.8261, 0.1502, 0.8472]]}, "structure_after_r2scan": {"lattice_angstrom": [[11.46, 0.0, 0.0], [-5.73, 9.924, 0.0], [0.0, 0.0, 25.537]], "sites_fractional": [["Mo", 0.2136, 0.6286, 0.0773], ["Se", 0.8808, 0.2975, 0.0109], ["Se", 0.8821, 0.2987, 0.1395], ["Mo", 0.3807, 0.9623, 0.0779], ["Se", 0.0483, 0.6318, 0.012], ["Se", 0.0466, 0.6277, 0.1427], ["Mo", 0.2161, 0.1283, 0.0781], ["Se", 0.8805, 0.794, 0.0129], ["Se", 0.8796, 0.7962, 0.1432], ["Mo", 0.3799, 0.4629, 0.0779], ["Se", 0.0487, 0.1261, 0.0134], ["Se", 0.0474, 0.1303, 0.1417], ["Mo", 0.5478, 0.7963, 0.0772], ["Se", 0.216, 0.4644, 0.0114], ["Se", 0.2121, 0.4617, 0.1424], ["Mo", 0.5467, 0.2962, 0.0774], ["Se", 0.2136, 0.96, 0.0135], ["Se", 0.2151, 0.9624, 0.1439], ["Mo", 0.7129, 0.6292, 0.078], ["Se", 0.3804, 0.2968, 0.0127], ["Se", 0.3811, 0.2963, 0.1431], ["Mo", 0.8795, 0.961, 0.0773], ["Se", 0.5467, 0.6286, 0.0127], ["Se", 0.5466, 0.63, 0.1431], ["Mo", 0.7141, 0.1299, 0.0764], ["Se", 0.3809, 0.7961, 0.0122], ["Se", 0.3803, 0.7949, 0.1424], ["Mo", 0.8804, 0.4644, 0.0762], ["Se", 0.5457, 0.1291, 0.0119], ["Se", 0.5485, 0.13, 0.1425], ["Mo", 0.0475, 0.7958, 0.0787], ["Se", 0.712, 0.4634, 0.0119], ["Se", 0.714, 0.4622, 0.1423], ["Mo", 0.0491, 0.2978, 0.0758], ["Se", 0.7141, 0.9626, 0.0118], ["Se", 0.7147, 0.9641, 0.1419], ["Al", 0.2069, 0.1778, 0.3451], ["Al", 0.7456, 0.5702, 0.4708], ["O", 0.2303, 0.9754, 0.635], ["Al", 0.5456, 0.2275, 0.3331], ["O", 0.5966, 0.8586, 0.7244], ["O", 0.589, 0.7295, 0.4249], ["Al", 0.1083, 0.1243, 0.9138], ["N", 0.4048, 0.9217, 0.6752], ["O", 0.6631, 0.3067, 0.3803], ["O", 0.0659, 0.7786, 0.3862], ["Al", 0.502, 0.5507, 0.415], ["O", 0.2334, 0.4564, 0.8156], ["O", 0.0857, 0.5724, 0.4243], ["Al", 0.4592, 0.7135, 0.47], ["Al", 0.1319, 0.9323, 0.5029], ["Al", 0.4636, 0.0749, 0.5186], ["O", 0.0733, 0.1821, 0.5058], ["Al", 0.7728, 0.9482, 0.8711], ["Al", 0.9219, 0.0349, 0.7725], ["Al", 0.3407, 0.1177, 0.8622], ["Al", 0.3555, 0.061, 0.6883], ["Al", 0.0667, 0.9489, 0.6254], ["Al", 0.2283, 0.565, 0.5774], ["Al", 0.45, 0.9267, 0.4225], ["Al", 0.1033, 0.4511, 0.3857], ["O", 0.5533, 0.0338, 0.4729], ["Al", 0.8116, 0.2269, 0.6094], ["O", 0.2365, 0.4156, 0.5492], ["O", 0.8266, 0.7445, 0.4787], ["N", 0.8109, 0.044, 0.4388], ["N", 0.1717, 0.3048, 0.7238], ["O", 0.8969, 0.0648, 0.7052], ["Al", 0.4193, 0.8076, 0.7218], ["Al", 0.2905, 0.4739, 0.6948], ["O", 0.0387, 0.9504, 0.4516], ["Al", 0.7278, 0.9798, 0.6833], ["Al", 0.8926, 0.1696, 0.3833], ["O", 0.3821, 0.2077, 0.3494], ["O", 0.4336, 0.0018, 0.8641], ["O", 0.2598, 0.3081, 0.2999], ["Al", 0.9988, 0.1334, 0.567], ["O", 0.2237, 0.4882, 0.6369], ["O", 0.575, 0.1067, 0.3022], ["O", 0.2132, 0.5041, 0.3362], ["Al", 0.2303, 0.3582, 0.4848], ["Al", 0.5761, 0.3887, 0.8124], ["O", 0.7454, 0.1662, 0.5442], ["O", 0.8444, 0.9867, 0.5447], ["Al", 0.549, 0.6354, 0.8751], ["O", 0.2982, 0.8873, 0.3041], ["O", 0.4916, 0.4355, 0.562], ["O", 0.9277, 0.6297, 0.7135], ["O", 0.0768, 0.5224, 0.5388], ["O", 0.1129, 0.9997, 0.3272], ["O", 0.373, 0.5362, 0.4598], ["O", 0.7527, 0.461, 0.7955], ["O", 0.7252, 0.0926, 0.8666], ["Al", 0.7761, 0.6261, 0.8128], ["Al", 0.2735, 0.3788, 0.8688], ["Al", 0.3255, 0.6367, 0.8041], ["Al", 0.2927, 0.2517, 0.7594], ["O", 0.2995, 0.9289, 0.408], ["O", 0.2756, 0.1063, 0.7328], ["O", 0.3428, 0.7669, 0.4565], ["O", 0.0971, 0.7595, 0.4959], ["O", 0.2987, 0.2519, 0.8294], ["O", 0.5587, 0.2535, 0.5185], ["O", 0.7639, 0.9313, 0.8026], ["O", 0.5718, 0.9134, 0.2606], ["O", 0.0921, 0.1148, 0.6209], ["Al", 0.8466, 0.5157, 0.6507], ["Al", 0.5879, 0.1212, 0.8361], ["N", 0.9561, 0.9741, 0.8847], ["O", 0.6669, 0.7942, 0.8991], ["O", 0.7448, 0.5011, 0.5315], ["O", 0.8392, 0.8424, 0.3747], ["Al", 0.6636, 0.5409, 0.5816], ["O", 0.8417, 0.1932, 0.2539], ["N", 0.244, 0.6861, 0.8653], ["O", 0.5857, 0.8423, 0.5139], ["O", 0.1341, 0.2819, 0.9067], ["O", 0.9208, 0.3379, 0.3768], ["Al", 0.0807, 0.3459, 0.781], ["O", 0.2517, 0.1117, 0.9181], ["Al", 0.4274, 0.3718, 0.3149], ["N", 0.0495, 0.1527, 0.3819], ["Al", 0.8973, 0.772, 0.7223], ["N", 0.7351, 0.6944, 0.7554], ["O", 0.7971, 0.3806, 0.6999], ["O", 0.6253, 0.1497, 0.7704], ["Al", 0.0468, 0.1949, 0.6712], ["Al", 0.5312, 0.3916, 0.6855], ["O", 0.501, 0.5126, 0.3512], ["Al", 0.7068, 0.0253, 0.4994], ["O", 0.5509, 0.3444, 0.2813], ["Al", 0.5868, 0.7723, 0.5749], ["N", 0.5456, 0.9086, 0.3704], ["O", 0.8379, 0.5764, 0.4158], ["Al", 0.3062, 0.8844, 0.6127], ["Al", 0.178, 0.752, 0.4346], ["Al", 0.6422, 0.7751, 0.7731], ["O", 0.2034, 0.9465, 0.8356], ["O", 0.0213, 0.8992, 0.5581], ["O", 0.4019, 0.5121, 0.9016], ["O", 0.6215, 0.5396, 0.8491], ["O", 0.48, 0.3737, 0.7532], ["Al", 0.1989, 0.9083, 0.3492], ["O", 0.3227, 0.2803, 0.4707], ["Al", 0.4757, 0.3468, 0.5005], ["O", 0.2964, 0.025, 0.5176], ["O", 0.2227, 0.724, 0.5877], ["Al", 0.2966, 0.8595, 0.8376], ["O", 0.6772, 0.498, 0.6464], ["O", 0.813, 0.0342, 0.3313], ["Al", 0.5536, 0.9924, 0.6305], ["O", 0.9647, 0.2292, 0.6152], ["O", 0.8065, 0.3736, 0.5984], ["Al", 0.024, 0.4537, 0.4778], ["O", 0.5228, 0.2389, 0.8478], ["O", 0.9459, 0.6399, 0.6041], ["O", 0.4139, 0.4399, 0.6606], ["Al", 0.9245, 0.777, 0.4162], ["Al", 0.818, 0.4094, 0.4051], ["O", 0.4212, 0.6405, 0.5776], ["Al", 0.9544, 0.9923, 0.3439], ["O", 0.6319, 0.8901, 0.6246], ["O", 0.1049, 0.3746, 0.448], ["O", 0.4603, 0.989, 0.5769], ["Al", 0.692, 0.8894, 0.3924], ["Al", 0.0276, 0.8905, 0.8329], ["Al", 0.7394, 0.3342, 0.5323], ["Al", 0.6596, 0.2168, 0.7083], ["Al", 0.3695, 0.4646, 0.5948], ["O", 0.7029, 0.7109, 0.5725], ["O", 0.9933, 0.9289, 0.7693], ["O", 0.577, 0.4806, 0.4561], ["O", 0.9329, 0.7194, 0.8403], ["Al", 0.7085, 0.0711, 0.2869], ["O", 0.3449, 0.8061, 0.7815], ["Al", 0.0609, 0.6654, 0.557], ["O", 0.9812, 0.1844, 0.8057], ["O", 0.3453, 0.6251, 0.7297], ["O", 0.514, 0.2225, 0.6786], ["O", 0.9311, 0.8551, 0.6635], ["N", 0.7016, 0.1209, 0.6622], ["Al", 0.4609, 0.9229, 0.3123], ["Al", 0.8498, 0.835, 0.5378], ["O", 0.0089, 0.4458, 0.7717], ["Al", 0.8882, 0.4846, 0.7538], ["Al", 0.9951, 0.0799, 0.4506], ["O", 0.5004, 0.6901, 0.8159], ["O", 0.8466, 0.3793, 0.4738], ["H", 0.2293, 0.4393, 0.317], ["H", 0.84, 0.2531, 0.2282], ["H", 0.6296, 0.4091, 0.2627], ["H", 0.5753, 0.8335, 0.2523], ["H", 0.1429, 0.6205, 0.8668], ["H", 0.924, 0.8979, 0.912], ["H", 0.2793, 0.6787, 0.901], ["H", 0.8079, 0.1559, 0.8478]]}, "definitions": "The barrier for holes is the channel's valence edge less the insulator's, and that for electrons is the insulator's conduction edge less the channel's. By our own rule, the glass's valence edge passes over one filled level for every 20 anions, which in oxides usually puts it 0.2 to 0.7 eV under the highest, and with nitrogen can put it further. Its conduction edge passes over up to as many empty levels that are spread over fewer than ten atoms.", "run_times": ["r²SCAN and HSE06 on the channel in our DFT code, 2 runs (3 to 12 atoms): 10 to 58 s each on 16 vCPUs (AMD EPYC).", "melt, quench and vibrations of the glass with PET-MAD, 6 runs (124 atoms): 1,336 to 3,092 s each on 4 vCPUs (AMD EPYC, Intel Xeon).", "r²SCAN relaxation of the glass in our DFT code, 6 runs (124 atoms): 96 to 401 s each on 16 vCPUs (AMD EPYC, Intel Xeon).", "levels of the glass in our DFT code, once with HSE06 and twice with dielectric-dependent PBE0, 6 runs (124 atoms): 102 to 258 s each on 16 vCPUs (AMD EPYC, Intel Xeon).", "melt and quench of the film with PET-MAD, 16 runs (160 atoms): 1,714 to 3,637 s each on 4 vCPUs (AMD EPYC).", "relaxation of the sheet on the film with PET-MAD and D3, 16 runs (196 atoms): 605 to 812 s each on 4 vCPUs (AMD EPYC).", "r²SCAN+rVV10 relaxation of the stack in our DFT code, 16 runs (196 atoms): 85 to 133 s each on 16 vCPUs (AMD EPYC, Intel Xeon)."]}